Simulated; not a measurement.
{"formula": "Na3Cd4F12", "space_group": "Im-3", "property": "optical response and colour of a metal", "method": {"name": "r²SCAN", "program": "dft", "known_error": "In our tests on 21 metals, its reflectance near 633 nm missed the measured one by 4 percentage points in the median, but by 19 to 28 in copper, TiN and AuAl₂, and in an earlier test by 38 in VN."}, "notes": ["The spectrum is that of independent particles, without local fields or spin–orbit coupling. The free electrons' damping isn't calculated, but taken as 0.1 eV. The transitions between bands are smeared by 0.1 eV, and their lifetimes, which would smooth peaks and dips, are left out.", "A reflectance is a flat surface's at normal incidence, and the colour is that of its mirror reflection in daylight. They and ε are means over polarisations. The film is free-standing and has that mean ε, and the sunlight is AM1.5G. The sphere is far smaller than the wavelength, and a value for a range is a mean over photon energy.", "The lowest plasmon is taken as the first energy at which ε₁ rises through zero with an ε₂ under 2, or under 5 if that zero is sharp. The strongest peak of energy loss can lie far higher."], "caution": "The crystal's structure or ground state is in some doubt; see the notes after the results.", "structure": {"cell": {"a": 8.317}, "sites": [["Na", "6b", 0, 0.5, 0.5], ["Cd", "8c", 0.25, 0.25, 0.25], ["F", "24g", 0, 0.1985, 0.3144]], "relaxed_in": "r²SCAN", "starting_structure": "a calculated one from the Alexandria database"}, "values": {"unscreened_plasma_energy_of_free_electrons_eV": 1.62, "lowest_plasmon_eV": 1.08, "interband_onset_eV": null, "width_of_clear_window_above_plasmon_eV": 0.33, "reflectance_percent": {"450 nm": 1, "550 nm": 0, "633 nm": 3, "650 nm": 5}, "permittivity_at_633_nm": {"ε1": 0.68, "ε2": 0.59}, "interband_ε2": {"0.5 eV": 0.72, "0.75 eV": 0.23, "1 eV": 0.14, "1.25 eV": 0.3, "1.5 eV": 1.2, "2 eV": 0.45, "3 eV": 0.07, "5 eV": 0.01}, "colour_CIELAB": {"L*": 8, "a*": 21, "b*": -4, "C*": 21}, "sunlight_absorbed_by_an_opaque_piece_percent": 85, "daylight_through_a_10_nm_film_percent": 97, "absorption_of_a_small_sphere_in_water_um2_per_um3": {"400 to 700 nm": 3.2, "700 to 1350 nm": 6.3}, "mean_interband_ε2_from_800_to_2500_nm": 0.44}, "ground_state": {"method": "r²SCAN", "program": "dft", "energy_above_hull_meV_per_atom": 47, "magnetic_order": "none"}, "notes_on_the_results": {"notes": ["With the transitions between bands, the lowest plasmon lies at 1.08 eV, where the mean ε₁ rises through zero and ε₂, with the free electrons' part, is 0.32.", "Up to 8 eV, the mean ε₂ of the transitions between bands has a local peak of 1.3 at 1.6 eV. It is already over 1 at 0.3 eV, the lowest energy that is looked at, so no onset is given. But it falls under 1 higher up. Counting only energies below 5 eV, it stays there longest from 1.85 eV, and that stretch ends at 7.06 eV. It stays under 1 from the plasmon up to 1.41 eV, which is a clear window of 0.33 eV.", "Between 0.5 and 5 eV, a small sphere of it in water absorbs with its most prominent peak at 0.73 eV, where its cross-section for each volume is 82 μm² per μm³ and ε is −3.3 + 0.91i. The sphere's plasmon needs ε₁ near −3.5 and a small ε₂.", "The remaining notes are on the crystal's structure and ground state.", "By the formula's charges, its anions' p bands have holes, which r²SCAN tends to spread too far. A real crystal would probably trap those, on single anions or between two, and so have a gap."]}, "run_times": {"this_property": ["r²SCAN single point with independent-particle optics (19 atoms, 6×6×6 k-mesh, 184 bands, k·p interpolation between the k-points): 76 s on 4 vCPUs (Intel Xeon)."]}}